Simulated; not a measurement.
{"formula": "La2AgAl4Ge3", "space_group": "P-4m2", "property": "plasma frequency and Fermi velocity", "method": {"name": "r²SCAN", "program": "The DFT code and BoltzTraP2 26.3.1", "known_error": "In our tests on 28 metals, its plasma frequencies missed the measured ones by 13% in the median and were mostly too high, most of all in the magnets Fe and FeSn, at 1.7 and 2.6 times the measured."}, "notes": ["BoltzTraP2 interpolated the bands from 654 irreducible k-points. The sums over the Fermi surface are at 300 K, without spin–orbit coupling. The plasma frequency is Drude's, unscreened. All electrons are taken to have one mean free path λ, which isn't calculated. Correlations that make electrons heavier are left out."], "structure": {"cell": {"a": 4.311, "c": 11.176}, "sites": [["La", "2g", 0, 0.5, 0.2462], ["Ag", "1a", 0, 0, 0], ["Al", "1c", 0.5, 0.5, 0.5], ["Al", "1d", 0, 0, 0.5], ["Al", "2g", 0, 0.5, 0.8697], ["Ge", "1b", 0.5, 0.5, 0], ["Ge", "2g", 0, 0.5, 0.6376]], "relaxed_in": "r²SCAN", "starting_structure": "a calculated one from the Alexandria database"}, "values": {"plasma_frequency_eV": 3.87, "rms_fermi_velocity_1e5_m_per_s": 5.53, "resistivity_times_mean_free_path_1e-16_ohm_m2": 19.8, "lowest_plasma_frequency_eV": 3.62, "highest_plasma_frequency_eV": 4.33, "resistivity_times_mean_free_path_along_best_axis_1e-16_ohm_m2": 16.3, "resistivity_times_mean_free_path_along_worst_axis_1e-16_ohm_m2": 22.2}, "ground_state": {"method": "r²SCAN", "program": "dft", "energy_above_hull_meV_per_atom": 135, "magnetic_order": "none"}, "notes_on_the_results": {"notes": ["The plasma frequency is 3.62 eV in the ab plane and 4.33 along c, with a root mean square of 3.87. On their own k-mesh, these sums have 0.39 states per eV and atom at the Fermi level.", "The resistivity times λ is 22.2 × 10⁻¹⁶ Ω m² in the ab plane and 16.3 along c, with a harmonic mean of 19.8."]}, "run_times": {"this_property": ["r²SCAN single point with band energies (10 atoms, 256 k-points, bands at 50 k-points): 37 s on 4 vCPUs (Intel Xeon).", "r²SCAN single point with band energies, 6 runs (10 atoms, 256 k-points): from 10 s (bands at 252 k-points) to 69 s (bands at 654 k-points) on 16 vCPUs, summing to 2.4 min.", "BoltzTraP2, band interpolation and Boltzmann transport, 4 runs (10 atoms): from 4 s (7 bands, 50 irreducible k-points) to 7 s (7 bands, 654 irreducible k-points) on 4 vCPUs (Intel Xeon), summing to 20 s.", "Together these used 42 vCPU-minutes."]}}